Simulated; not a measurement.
{"formula": "Li2TiGeO5", "space_group": "P4/nmm", "property": "the electronic and static permittivities, Born charges and optical vibrations at Γ", "method": {"name": "the dielectric response, starting from the crystal as relaxed in r²SCAN+D3", "program": "our DFT code", "run_in": "r²SCAN+D3", "as_run": ["Our DFT code calculated the response to a field and the vibrations at Γ by perturbation theory in r²SCAN+D3, for the relaxed crystal."], "by_quantity": ["birefringence: r²SCAN+D3, of the electrons alone, at long wavelengths; in size", "refractive index: r²SCAN+D3, of the electrons alone, at long wavelengths"], "in_general": "Perturbation theory gives the electronic permittivity and, except in most magnets, the Born charges. Where it can't take the ground state's functional, another stands in. Harmonic vibrations give the ions' part. Against measurements, r²SCAN's electronic permittivity was typically 5% off (HSE06's 2%), at worst 31% high or 66% low, and the top frequency 3%. Across 120 crystals, r²SCAN's static permittivity was typically 4% off below 20, and 21% above. Our DFT code gives the electrons' response and force constants. A repeat uses VASP. Our own scripts take slopes where runs give only forces or Berry phases, impose symmetry and sum rules, find the modes, and apply Gonze and Lee's formulas."}, "notes": ["Our DFT code calculated the response to a field and the vibrations at Γ by perturbation theory in r²SCAN+D3, for the relaxed crystal."], "caution": "Some of these results are doubtful; see the notes after them.", "structure": {"origin_choice": 2, "cell": {"a": 6.591, "c": 4.381}, "sites": [["Li", "4d", 0, 0, 0], ["Ti", "2c", 0.25, 0.25, 0.3893], ["Ge", "2b", 0.75, 0.25, 0.5], ["O", "2c", 0.25, 0.25, 0.7782], ["O", "8i", 0.25, 0.5367, 0.2641]], "relaxed_in": "r²SCAN+D3", "starting_structure": "a calculated one from the Materials Project"}, "values": {"electronic_permittivity": 3.52, "static_permittivity": null, "refractive_index": 1.877, "birefringence": 0.076, "lowest_optical_vibration_at_Γ_in_cm⁻¹": -61, "highest_vibration_at_Γ_without_the_longitudinal_shift_in_cm⁻¹": 871, "highest_vibration_at_Γ_with_the_longitudinal_shift_in_cm⁻¹": 934}, "notes_on_the_results": {"notes": ["Electronic permittivity ε∞, with the ions held: 3.62 in the plane of a and b and 3.33 along c, with a mean of 3.52. Well below the gap and above the vibrations, the mean gives a refractive index of 1.877, and the birefringence is 0.076, with the lower index for a field along c.", "Born charges in e, as means over directions: Li +1.13 (principal values +0.96, +1.08 and +1.35), Ti +4.25 (principal values +3.58, +4.59 and +4.59), Ge +3.45 (principal values +2.39, +3.98 and +3.98), O1 −1.77 (principal values −3.10, −1.10 and −1.10), O2 −2.05 (principal values −3.32, −1.45 and −1.37).", "The static permittivity is too unsure to count as a result. A vibration at Γ is imaginary, at 61i cm⁻¹, so in r²SCAN+D3 the crystal would distort, unless zero-point motion or heat holds it. The ions' response holds only at a minimum. Moving the atoms along the vibration at 61i cm⁻¹ would lower the space group to Aem2 or Pmn2_1, or further, depending on how its components are combined. From the electrons and the real vibrations alone, the static permittivity would be 10.5 in the plane of a and b and 8.97 along c, with a mean of 10.0.", "Optical vibrations at Γ, without the longitudinal shift, run from 61i to 871 cm⁻¹, and number 51. The lowest one's kinetic energy is 60% Li and 38% O, and the highest one's 88% O. With the field that a long polar wave brings, the highest frequency in any direction is 934 cm⁻¹, and that vibration's kinetic energy is 76% O and 17% Ti.", "By site, the lowest vibration's kinetic energy is 60% Li and 36% O1."], "on_the_method": {"caveats": ["The static permittivity is too unsure to count as a result. A vibration at Γ is imaginary, at 61i cm⁻¹, so in r²SCAN+D3 the crystal would distort, unless zero-point motion or heat holds it."]}}, "run_times": {"this_calculation": ["Our DFT code, r²SCAN+D3 DFPT Γ-point phonons, permittivity and Born charges with their ground state (18 atoms, 48 k-points, 96-point k-mesh for the field's response in a reduced basis): 2.2 min on 16 vCPUs (AMD EPYC)."]}}